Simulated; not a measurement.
{"formula": "LiTa3O8", "space_group": "C2/c", "property": "quasiparticle band gap", "method": {"name": "G₀W₀ from r²SCAN, without phonons or spin–orbit coupling, but for the values that name the coupling", "program": "dft", "known_error": "In our tests on 47 oxides of early transition metals, G₀W₀ from r²SCAN was nearly always too wide: by 0.3 eV on average against ten band gaps, and by 1.2 against 37 edges of absorption. With Ti, V or Cr that is probably partly because our basis is incomplete."}, "notes": ["For the gap with spin–orbit coupling, each band edge is moved as the coupling moves it in r²SCAN.", "Excitons absorb light below this gap: by some tens of meV in a covalent semiconductor, by up to several tenths of an eV in an oxide, and by 1 to 4 eV where molecular ions or separate groups, such as NO₂⁻ or VO₄³⁻, hold them.", "The DFT code gives the quasiparticle levels, and our own scripts extrapolate them in plane waves and k-points and interpolate them onto a denser mesh of k-points.", "Coordinates of k are in the reciprocal axes of the conventional cell."], "caution": "The crystal's structure or ground state is in some doubt; see the notes after the results.", "structure": {"cell": {"a": 9.429, "b": 11.566, "c": 5.045, "beta": 90.94}, "sites": [["Li", "4e", 0, 0.1572, 0.25], ["Ta", "4e", 0, 0.6692, 0.25], ["Ta", "8f", 0.2406, 0.0868, 0.7463], ["O", "8f", 0.1166, 0.3219, 0.0754], ["O", "8f", 0.1167, 0.1969, 0.6048], ["O", "8f", 0.1325, 0.4365, 0.5817], ["O", "8f", 0.1461, 0.0491, 0.064]], "relaxed_in": "r²SCAN", "starting_structure": "a measured one from the Crystallography Open Database"}, "values": {"band_gap_eV": 5.34, "gap_type": "indirect", "valence_top_at": "Γ", "conduction_bottom_at": "near k = (0.08, 0, −0.3)", "least_direct_gap_eV": 5.45, "least_direct_gap_at": "near k = (0.01, 0, −0.18)", "numerical_error_eV": 0.08, "quasiparticle_weight_at_valence_top": 0.76, "quasiparticle_weight_at_conduction_bottom": 0.81, "gap_between_the_same_states_in_r²SCAN_eV": 3.93, "gap_between_the_same_states_with_bare_exchange_eV": 14.1, "band_gap_with_spin_orbit_eV": 5.31, "least_direct_gap_with_spin_orbit_eV": 5.42}, "ground_state": {"method": "r²SCAN", "program": "dft", "energy_above_hull_meV_per_atom": 0, "band_gap_eV": 3.93, "band_gap_with_spin_orbit_eV": 3.9, "magnetic_order": "none"}, "notes_on_the_results": {"notes": ["On 24 k-points, with the screening and the empty bands cut off at 100 eV, G₀W₀'s gap is an unconverged 5.04 eV. Extrapolating the mesh, from 12 and 24 points, changes that by −0.01 eV. Extrapolating the basis, by runs with harder PAW files and cutoffs of up to 260 eV on a coarser mesh, and by a remainder that is fitted to higher cutoffs in small cells, changes it by +0.30 eV. An edge lies between the mesh's points, where the correction is interpolated. The numerical error is about ±0.08 eV, mostly from the basis.", "The remaining notes are on the crystal's structure and ground state.", "The crystal's relaxation moved far from the starting structure."]}, "run_times": {"this_property": ["G₀W₀@r²SCAN quasiparticle energies with their ground state, 4 runs (24 atoms): from 13 s (2 k-points, 715 bands, 100 eV screening cutoff) to 59 s (2 k-points, 1,456 bands, 165 eV screening cutoff) on 4 vCPUs, summing to 2.9 min.", "G₀W₀@r²SCAN quasiparticle energies with their ground state, 2 runs (24 atoms): 41 s (24 k-points, 715 bands, 100 eV screening cutoff) and 66 s (2 k-points, 2,750 bands, 260 eV screening cutoff) on 16 vCPUs (AMD EPYC).", "r²SCAN single point with band energies, 2 runs (24 atoms, 36 k-points): 10 s (bands at 1 k-point) and 11 s (bands at 7 k-points) on 4 vCPUs (AMD EPYC).", "r²SCAN+SOC single point with band energies (24 atoms, 36 k-points, with a search for the band edges over many further k-points): 22 s on 16 vCPUs (AMD EPYC).", "Together these used 47 vCPU-minutes."]}}